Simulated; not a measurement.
{"formula": "Si", "space_group": "Fd-3m", "property": "point defect", "of": {"defect": "B on Si's site"}, "method": {"name": "r²SCAN supercell at one k-point, searched from several starting structures in PBEsol, corrected for its size, and set against HSE06's band edges, with the energies of the states that are stable or nearly so from a larger supercell of 128 atoms", "program": "VASP 6.6.1, with our DFT code for the band edges and the permittivity, and pydefect 0.10.1 for the correction", "known_error": "Twenty-four acceptors' levels were 0.26 eV from measured ones on average, and mostly too deep; formation energies were 0.5 eV off for Schottky and Frenkel pairs, nearly all in halides, and a like calculation of neutral oxygen vacancies was 0.8 eV off; those tests had no larger supercell, with which 21 acceptors' error fell from 0.22 to 0.16 eV."}, "notes": ["Charges from +1 to −1 were calculated, in a supercell of 54 atoms whose images lie 11.5 Å apart. There, at one mean-value k-point, away from Γ, VASP relaxed seven defect structures with PBEsol, and then, with r²SCAN, the best at each charge that the defect held. A relaxation stops, often at its first step in the second functional, once it is predicted to gain under 4 meV more in the first or 8 meV in the second, and that gain is counted. One that runs out of steps may have up to 50 meV left. The size correction (after Kumagai and Oba) uses a static permittivity of 11.7.", "Only the nearest neighbours are listed, so longer bonds may be left out."], "structure": {"origin_choice": 2, "cell": {"a": 5.444}, "sites": [["Si", "8a", 0.125, 0.125, 0.125]], "relaxed_in": "r²SCAN", "starting_structure": "a measured one from the Crystallography Open Database"}, "values": {"host_band_gap_eV": 1.15, "stable_charges": [0, -1], "transition_levels": [{"charges": "0/-1", "above_valence_band_eV": 0.05, "below_conduction_band_eV": 1.09, "kind": "shallow acceptor"}], "formation_energy_with_fermi_level_at_valence_band_top_eV": {"0": 1.32, "-1": 1.38}, "formation_energy_with_fermi_level_in_mid_gap_eV": 0.8, "growth_for_these_energies": {"favours_the_defect": "most", "chemical_potentials_from_elements_at_0_K_eV": {"B": -0.06, "Si": 0.0}, "in_equilibrium_with": ["solid SiB₃ from the Materials Project"]}}, "measured": ["Measured on Si (Fd-3m): defect level above the valence band 0.046 eV (for B, acceptor, optical ionization energy, photoconductivity and absorption).", "Measured on Si (Fd-3m): defect level above the valence band 0.044 eV (for B, acceptor, substitutional).", "Measured on Si (Fd-3m): defect level above the valence band 0.045 eV (for B, acceptor, -/0).", "Measured on Si (Fd-3m): defect level above the valence band 0.0439 eV (for B, acceptor).", "Measured on Si (diamond, Fd-3m): defect level above the valence band 0.045 eV (for B, acceptor).", "Measured on Si (Fd-3m): defect level above the valence band 0.045 eV (for B, shallow acceptor)."], "ground_state": {"method": "r²SCAN", "program": "our DFT code", "energy_above_hull_meV_per_atom": 0, "magnetic_order": "none"}, "notes_on_the_results": {"notes": ["Aligned by the mean electrostatic potential, HSE06's valence-band top lies 0.27 eV below r²SCAN's, and its conduction-band bottom 0.09 eV above r²SCAN's, whose gap is 0.79 eV with the supercell's settings. Unless it is said below, a deep level stays put while those edges move, so its depth changes by that edge's shift.", "With r²SCAN, VASP also relaxed the states that are stable or nearly so in a larger supercell, of 128 atoms whose images lie 15.4 Å apart, and corrected them likewise. That changed their energies by −0.08 eV at −1. The results include those changes, while the structures and any other state's energy are the first cell's. Counting from the valence-band top, the first cell alone gave (0/−1) shallow, about 0.052 eV from the valence-band top by a hydrogen-like model.", "The level (0/−1) is shallow: no deeper state of its hole was found by a search that began in PBEsol, and a hydrogen-like model with a calculated band mass of 0.52 free-electron masses binds it by roughly 0.052 eV.", "At a charge of −1, it has 4 Si at 2.10 Å, where Si had 4 Si at 2.36 Å.", "The remaining notes are on the crystal's structure and ground state.", "At its size, the gap in r²SCAN is typically 20 to 40% too narrow, by our tests, and can be under half the real one."]}, "run_times": {"this_property": ["Our DFT code, r²SCAN single point (2 atoms, 6×6×6 k-mesh): 5 s on 4 vCPUs (Intel Xeon).", "Our DFT code, HSE06 single point with band energies (2 atoms, 7×7×7 k-mesh, bands at 3 k-points): 4 s on 16 vCPUs (Intel Xeon).", "Our DFT code, r²SCAN single point with band energies (2 atoms, 432 k-points, bands at 4 k-points): 5 s on 4 vCPUs (Intel Xeon).", "Our DFT code, r²SCAN DFPT Γ-point phonons, permittivity and Born charges with their ground state (2 atoms, 7×7×7 k-mesh, 12×12×12 k-mesh for the density and further k-points of its own for the field's response): 14 s on 4 vCPUs (Intel Xeon).", "pydefect, finite-size charge corrections, 7 runs: 2 to 3 s each on 4 vCPUs (AMD EPYC), summing to 17 s.", "Its runs, timed or not, include those on the perfect crystal, and any on an element, but not those behind its hull of competing phases."]}}